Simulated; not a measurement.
{"formula": "YRu2SiC", "space_group": "Cmcm", "property": "Bader charges", "method": {"name": "r²SCAN, with Bader's analysis of the density", "program": "our DFT code", "known_error": "In our tests on over 100 crystals, our DFT code's and VASP's mean charges of an element differed by 0.01 e in the median, and by about 0.3 e at most, in perchlorates, where our DFT code's match a calculation with all the electrons."}, "notes": ["A Bader charge is not an oxidation state: in a salt it's usually smaller, and in an alloy it also counts how the atoms share the space.", "Our own script averages the atoms' charges, and gives any maximum of the density on a bond between two like atoms of a non-metal or metalloid to those atoms.", "Electrons between the atoms, as in an electride, count as an atom's unless the density has a maximum there."], "structure": {"cell": {"a": 3.803, "b": 11.051, "c": 7.113}, "sites": [["Y", "4c", 0, 0.4522, 0.25], ["Ru", "8f", 0, 0.164, 0.0568], ["Si", "4c", 0, 0.7305, 0.25], ["C", "4a", 0, 0, 0]], "relaxed_in": "r²SCAN", "starting_structure": "a calculated one from the Materials Project"}, "values": {"mean_charges_e": {"Y": 1.85, "Ru": -0.42, "Si": 0.19, "C": -1.19}, "mean_basin_volumes_Å3": {"Y": 14.0, "Ru": 17.4, "Si": 13.5, "C": 12.4}}, "ground_state": {"method": "r²SCAN", "program": "our DFT code", "energy_above_hull_meV_per_atom": 0, "magnetic_order": "none"}, "run_times": {"this_property": ["Our DFT code, r²SCAN single point with Bader charges (10 atoms, 600 k-points): 38 s on 4 vCPUs (AMD EPYC)."]}}